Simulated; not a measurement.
{"formula": "La2Co2O3Se2", "space_group": "I4/mmm", "property": "Raman spectrum", "method": {"name": "harmonic modes at Γ, from force constants by displacements in r²SCAN", "program": "The DFT code, with our own scripts for the modes and their symmetries", "known_error": "In our tests on 11 magnets with a gap, ten of them with a U, half of 62 measured Raman lines were met within 1.2%, and nine in ten within 3.8%."}, "notes": ["The magnetic order has less symmetry than the atoms, and the modes are averaged over its domains, so any splitting that it causes is left out.", "Scattering by magnons is left out.", "The remaining notes are on the crystal's structure and ground state.", "r²SCAN can choose the wrong magnetic order, or give one to a crystal that really has none.", "r²SCAN puts the magnetic metals Cr, Fe and Co too low in energy beside many of their compounds, so this crystal's energy above the hull may be too high."], "caution": "Some of these results are doubtful; see the notes after them.", "values": {"lines_allowed_by_symmetry": 6, "strongest_line_cm-1": null, "strongest_line_percent_of_area": null, "strongest_line_efficiency_1e-9_per_cm_per_sr": null, "total_efficiency_1e-9_per_cm_per_sr": null, "lines": [{"frequency_cm-1": 101, "symmetry": "Eg", "kinetic_energy_and_motion": "Se 84%, La 16%"}, {"frequency_cm-1": 125, "symmetry": "Eg", "kinetic_energy_and_motion": "La 84%, Se 16%"}, {"frequency_cm-1": 168, "symmetry": "A1g", "kinetic_energy_and_motion": "Se 76%, La 24%"}, {"frequency_cm-1": 201, "symmetry": "A1g", "kinetic_energy_and_motion": "La 76%, Se 24%"}, {"frequency_cm-1": 305, "symmetry": "B1g", "kinetic_energy_and_motion": "O 100%"}, {"frequency_cm-1": 434, "symmetry": "Eg", "kinetic_energy_and_motion": "O 100%"}], "optical_modes_by_where_symmetry_allows_them": {"Raman": "2A1g + B1g + 3Eg", "infrared": "4A2u + 5Eu", "neither Raman nor infrared": "B2u"}}, "structure": {"cell": {"a": 4.062, "c": 18.537}, "sites": [["La", "4e", 0, 0, 0.1834], ["Co", "4c", 0, 0.5, 0], ["O", "2a", 0, 0, 0], ["O", "4d", 0, 0.5, 0.25], ["Se", "4e", 0, 0, 0.4063]], "relaxed_in": "r²SCAN", "starting_structure": "a measured one from the Crystallography Open Database"}, "ground_state": {"method": "r²SCAN", "program": "dft", "energy_above_hull_meV_per_atom": 33, "magnetic_order": "antiferromagnetic"}, "notes_on_the_results": {"notes": ["The lines' areas aren't calculated. The DFT code gives a magnet's only in a GGA, and in PBEsol without a U this one has no gap, or almost none.", "The lowest frequency is too near zero to tell whether the crystal would distort, since for such a vibration a real one under 39 cm⁻¹ can't be told from an imaginary one.", "An imaginary mode, A2u at 5i cm⁻¹, isn't Raman-active, and so isn't among the lines.", "Its harmonic spectrum, by frozen waves, isn't settled, since shifts of the atoms by about 0.003 Å changed the energy or the moments by more than harmonic forces allow. So its stability isn't known, and the same may have spoilt the numbers here.", "The remaining notes are on the crystal's structure and ground state.", "In its magnetic order, a distortion shifts atoms by up to 0.02 Å, which is averaged out in the structure that is given.", "Without a U, the gap in r²SCAN of a compound with moments on an open d shell can be several times too narrow."]}, "run_times": {"this_property": ["r²SCAN finite-difference Γ-point phonons with their ground state, with its SCF unconverged, 2 runs (36 atoms, spin-polarised): 8.8 min (144 k-points) and 31 min (45 k-points) on 16 vCPUs (AMD EPYC).", "r²SCAN finite-difference Γ-point phonons with their ground state, 2 runs (36 atoms, spin-polarised): 5.0 h (45 k-points) and 15 h (144 k-points) on 16 vCPUs (AMD EPYC).", "PBEsol single point (36 atoms, 18 k-points, spin-polarised): 24 s on 4 vCPUs (Intel Xeon).", "Together these used 329 vCPU-hours."]}}